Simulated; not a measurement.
{"formula": "NbCr2", "space_group": "Fd-3m", "property": "relaxed structure and ground state", "method": {"name": "revPBE", "program": "dft", "in_general": "The crystal is relaxed with density functional theory in a plane-wave PAW code, using revPBE, a GGA functional, with spin. DFT starts from a learned potential's guess (PET-MAD or PET-OMat) where that lies near the starting structure, and from the starting structure too where the guess goes far. A few collinear magnetic orders are tried wherever a moment survives, and the relaxation keeps the starting symmetry unless such an order lowers it. All this is at 0 K, for perfectly ordered crystals, without zero-point energy, spin–orbit coupling, a Hubbard U or long-range dispersion forces."}, "values": {"volume_Å3_per_atom": 14.14, "density_g_per_cm3": 7.71, "formation_energy_eV_per_atom": -0.028, "band_gap_eV": 0.0, "magnetic_order": "none"}, "structure": {"origin_choice": 2, "cell": {"a": 6.976}, "sites": [["Nb", "8a", 0.125, 0.125, 0.125], ["Cr", "16d", 0.5, 0.5, 0.5]], "relaxed_in": "revPBE", "starting_structure": "a measured one from the Crystallography Open Database", "before_relaxation": {"space_group": "Fd-3m", "origin_choice": 2, "cell": {"a": 6.974}, "sites": [["Nb", "8a", 0.125, 0.125, 0.125], ["Cr", "16d", 0.5, 0.5, 0.5]]}}, "measured": ["Measured at an unlisted temperature: a = 6.974 Å (Izvestiya Akademii Nauk SSSR, Neorganicheskie Materialy 1, 2205, 1965; COD 1524739). The relaxed volume is 0.1% larger."], "notes_on_the_results": {"notes": ["Relaxed NbCr₂: space group Fd-3m, 6 atoms in the primitive cell, 14.14 Å³ per atom, 7.71 g/cm³", "Neighbours: Nb has 12 Cr at 2.89 Å and 4 Nb at 3.02 Å. Cr has 6 Cr at 2.47 Å and 6 Nb at 2.89 Å [icosahedron].", "Formation energy: −0.028 eV per atom, from bcc Nb (space group Im-3m) and antiferromagnetic bcc Cr (space group Im-3m).", "Magnetism: no moments. No lower state came from starting with parallel or opposed spins.", "Band gap (revPBE): none, so it is a metal. The density of states at the Fermi level, averaged over about 0.1 eV, is 1.20 per eV per atom."]}, "run_times": {"this_calculation": ["revPBE single point, 19 runs: from 1 s (6 atoms, 432 k-points, light settings) to 66 s (12 atoms, 216 k-points, spin-polarised, light settings) on 4 vCPUs, summing to 6.3 min.", "revPBE relaxation (6 atoms, 8×8×8 k-mesh, 5 steps): 14 s on 4 vCPUs (Intel Xeon).", "revPBE single point with band energies (6 atoms, 8×8×8 k-mesh, bands at 96 k-points): 7 s on 4 vCPUs (Intel Xeon).", "Together these used 27 vCPU-minutes."]}}